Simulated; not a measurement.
{"formula": "KCu2TaS4", "space_group": "Ama2", "property": "electric field gradients and quadrupole couplings", "method": {"name": "r²SCAN", "program": "dft", "known_error": "In our tests on 74 crystals, 83 quadrupole couplings of various elements lay typically 10% from the measured ones, and within 25% four times in five, though small ones can be far off."}, "notes": ["The gradients are for atoms at rest. Vzz is the tensor's principal value of largest size. A coupling is the size of eQVzz/h, for the isotope's tabulated quadrupole moment Q (Stone, IAEA, INDC(NDS)-0833, 2021). A site's number counts its element's sites in the structure's order.", "Spin–orbit coupling is left out, which can move the gradients at and beside Ta. In our tests it moved some heavy elements' by next to nothing, and Bi's in Bi₂Se₃ by over half.", "The remaining notes are on the crystal's structure and ground state.", "r²SCAN puts Cu's and Ag's filled d levels too high, so such a compound's gap is typically 0.6 to 1.1 eV too narrow, and can close."], "caution": "Some of these results are doubtful; see the notes after them.", "structure": {"cell": {"a": 7.47, "b": 18.433, "c": 5.505}, "sites": [["K", "4b", 0.25, 0.1789, 0], ["Cu", "4a", 0, 0, 0.2692], ["Cu", "4b", 0.25, 0.3952, 0.2501], ["Ta", "4b", 0.25, 0.3892, 0.7498], ["S", "4b", 0.25, 0.2918, 0.4953], ["S", "4b", 0.25, 0.4938, 0.5146], ["S", "8c", 0.0015, 0.3941, 0.9948]], "relaxed_in": "r²SCAN", "starting_structure": "a calculated one from the Open Quantum Materials Database"}, "values": {"sites": {"K": {"Vzz_1e21_V_per_m2": -0.59, "asymmetry": 0.06, "isotope": "39K", "quadrupole_coupling_size_MHz": 0.863, "highest_NQR_line_MHz": 0.432}, "Cu1": {"Vzz_1e21_V_per_m2": -1.39, "asymmetry": 0.92, "Vzz_axis": "at 45° to its shortest bond (to S)", "isotope": "63Cu", "quadrupole_coupling_size_MHz": 7.41, "highest_NQR_line_MHz": 4.2}, "Cu2": {"Vzz_1e21_V_per_m2": -1.89, "asymmetry": 0.4, "Vzz_axis": "at 56° to its shortest bond (to S)", "isotope": "63Cu", "quadrupole_coupling_size_MHz": 10.0, "highest_NQR_line_MHz": 5.15}, "Ta": {"Vzz_1e21_V_per_m2": -10.9, "asymmetry": 0.15, "isotope": "181Ta", "quadrupole_coupling_size_MHz": 838, "highest_NQR_line_MHz": 179}, "S1": {"Vzz_1e21_V_per_m2": 5.22, "asymmetry": 0.1, "isotope": "33S", "quadrupole_coupling_size_MHz": 8.76, "highest_NQR_line_MHz": 4.39}, "S2": {"Vzz_1e21_V_per_m2": -2.41, "asymmetry": 0.51, "isotope": "33S", "quadrupole_coupling_size_MHz": 4.05, "highest_NQR_line_MHz": 2.11}, "S3": {"Vzz_1e21_V_per_m2": 4.82, "asymmetry": 0.3, "isotope": "33S", "quadrupole_coupling_size_MHz": 8.09, "highest_NQR_line_MHz": 4.1}}}, "ground_state": {"method": "r²SCAN", "program": "dft", "energy_above_hull_meV_per_atom": 0, "magnetic_order": "none"}, "notes_on_the_results": {"notes": ["By Löwdin's projections, Cu1's d orbitals hold 9.73 electrons, and dxy + dx²−y² − (dxz + dyz)/2 − dz² is +0.04, with z along the axis of Vzz; Cu2's d orbitals hold 9.73 electrons, and dxy + dx²−y² − (dxz + dyz)/2 − dz² is +0.02, with z along the axis of Vzz. These counts move charge from anions to cations, so they compare only between sites with like neighbours, and to about 0.03 electron. A positive imbalance makes Vzz more positive, but uneven p orbitals, which aren't counted, often outweigh it.", "Where the asymmetry is near 1, Vzz's sign and axis say little."]}, "run_times": {"this_property": ["r²SCAN single point with electric field gradients (16 atoms, 135 k-points): 86 s on 4 vCPUs (Intel Xeon).", "r²SCAN single point (16 atoms, 135 k-points): 1.9 min on 4 vCPUs (Intel Xeon).", "Together these used 13 vCPU-minutes."]}}